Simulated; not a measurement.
{"formula": "BaS", "space_group": "Fm-3m", "property": "point defect", "of": {"defect": "P on S's site"}, "method": {"name": "DD-RSH-CAM supercell at one k-point, with the atoms held where r²SCAN+rVV10 left them after a search in PBEsol, and corrected for its size", "program": "VASP 6.6.1, with our DFT code for the band gap and the permittivities, and pydefect 0.10.1 for the correction", "known_error": "Four deep acceptors' levels were 0.4 to 1.2 eV deeper than measured."}, "notes": ["Charges from +3 to −1 were calculated, in a supercell of 54 atoms whose images lie 13.6 Å apart. There, at one mean-value k-point, away from Γ, VASP relaxed 18 defect structures with PBEsol, and then, with r²SCAN+rVV10, the best at each charge that the defect held. A relaxation stops, often at its first step in the second functional, once it is predicted to gain under 4 meV more in the first or 8 meV in the second, and that gain is counted. One that runs out of steps may have up to 50 meV left. The size correction (after Kumagai and Oba) uses a static permittivity of 12.7.", "The remaining notes are on the crystal's structure and ground state.", "The gap in r²SCAN+rVV10 is typically 20 to 30% too narrow, by our tests."], "caution": "Some of these results are doubtful; see the notes after them.", "values": {"host_band_gap_eV": 3.89, "stable_charges": [3, 0, -1], "further_charges_may_be_stable": true, "transition_levels": [{"charges": "+3/0", "above_valence_band_eV": 1.42, "below_conduction_band_eV": 2.47}, {"charges": "0/-1", "above_valence_band_eV": 2.22, "below_conduction_band_eV": 1.66}]}, "structure": {"cell": {"a": 6.392}, "sites": [["Ba", "4a", 0, 0, 0], ["S", "4b", 0.5, 0.5, 0.5]], "relaxed_in": "r²SCAN+rVV10", "starting_structure": "a measured one from the Crystallography Open Database"}, "ground_state": {"method": "r²SCAN+rVV10", "program": "our DFT code", "energy_above_hull_meV_per_atom": 0, "magnetic_order": "none"}, "notes_on_the_results": {"notes": ["VASP then ran DD-RSH-CAM on five of the defect's structures and on the perfect cell, with the atoms held. Those are the states that were stable in r²SCAN or might become so, and the hybrid hasn't tested any other charge. The valence-band top is the perfect cell's highest level, moved by r²SCAN's step from its k-point to the true top, and the gap of 3.9 eV is DD-RSH-CAM's by our DFT code. DD-RSH-CAM's share of exact exchange falls from 100% at short range to 23% at long range, which is the inverse of the crystal's electronic permittivity, and is half way between at 0.4 Å.", "As the Fermi level rises through the gap, the defect's charge goes from +3 to 0, then −1. (+3/0) lies 1.42 eV above the valence-band top and 2.47 eV below the conduction-band bottom. It takes more than one electron at once (negative U), and there the charge +2 lies 1.08 eV higher and +1 lies 0.18 eV higher. (0/−1) lies 2.22 eV above the valence-band top and 1.66 eV below the conduction-band bottom.", "Counting from the valence-band top, the study from r²SCAN+rVV10's energies, in HSE06's gap of 3.1 eV, has (+3/0) at 0.79 eV; (0/−1) at 1.69 eV. That puts (+3/0) 2.33 eV and (0/−1) 1.43 eV below HSE06's conduction-band bottom.", "At a charge of −1, it has 6 Ba at 3.16 Å, where S had 6 Ba at 3.20 Å. At a charge of 0, with one unpaired electron and 76% of the atoms' spin on one P, it has 6 Ba at 3.21 to 3.25 Å, where S had 6 Ba at 3.20 Å. At a charge of +3, it has 2 S at 2.16 Å and 3 Ba at 2.96 to 3.17 Å, where S had 6 Ba at 3.20 Å (of which 3 Ba are now 5.08 to 5.53 Å away), and lies 2.6 Å off the site, and one Ba atom has moved 0.8 Å away from the defect's site.", "No charge more positive than +3 was calculated, though it may reach one, so a level may be missing. At a charge of +3 it has moved so far that it is really an interstitial beside a vacancy. Only the nearest neighbours are listed, so longer bonds may be left out."]}, "run_times": {"this_property": ["Our DFT code, r²SCAN DFPT permittivity and Born charges with their ground state (2 atoms, 6×6×6 k-mesh, further k-points of its own for the field's response): 8 s on 4 vCPUs (AMD EPYC).", "Our DFT code, RPA@r²SCAN dielectric matrix at one q-point with its ground state (2 atoms, 2×2×2 k-mesh, 586 empty bands, 150 eV screening cutoff): 8 s on 4 vCPUs (Intel Xeon).", "Our DFT code, DD-RSH-CAM single point (2 atoms, 5×5×5 k-mesh): 6 s on 16 vCPUs (Intel Xeon).", "Our DFT code, DD-RSH-CAM's screened stand-in single point with band energies (2 atoms, 5×5×5 k-mesh, bands at 2 k-points): 10 s on 16 vCPUs (Intel Xeon).", "Our DFT code, r²SCAN single point, 2 runs (2 atoms): 4 s (5×5×5 k-mesh) and 4 s (8×8×8 k-mesh) on 4 vCPUs (AMD EPYC).", "Our DFT code, r²SCAN single point with band energies, 3 runs (2 atoms, 5×5×5 k-mesh): from 3 s (bands at 6 k-points) to 5 s (bands at 47 k-points) on 4 vCPUs (AMD EPYC), summing to 12 s.", "Our DFT code, HSE06 single point with band energies (2 atoms, 5×5×5 k-mesh, bands at 2 k-points): 10 s on 16 vCPUs (Intel Xeon).", "Our DFT code, r²SCAN single point with band energies (2 atoms, 7×7×7 k-mesh, bands at 4 k-points): 4 s on 4 vCPUs (Intel Xeon).", "Our DFT code, r²SCAN DFPT Γ-point phonons, permittivity and Born charges with their ground state (2 atoms, 6×6×6 k-mesh, further k-points of its own for the field's response): 11 s on 4 vCPUs (Intel Xeon).", "pydefect, finite-size charge corrections, 24 runs: 1 to 3 s each on 4 vCPUs, summing to 47 s.", "Its runs, timed or not, include those on the perfect crystal, and the semilocal search for the defect's structures."]}}